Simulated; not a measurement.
{"formula": "CsSmSe2", "space_group": "R-3m", "property": "electric field gradients and quadrupole couplings", "method": {"name": "r²SCAN+rVV10", "program": "our DFT code", "known_error": "In our tests on 74 crystals, 83 quadrupole couplings of various elements lay typically 10% from the measured ones, and within 25% four times in five, though small ones can be far off."}, "notes": ["The gradients are for atoms at rest. Vzz is the tensor's principal value of largest size. A coupling is the size of eQVzz/h, for the isotope's tabulated quadrupole moment Q (Stone, IAEA, INDC(NDS)-0833, 2021).", "Any hyperfine field from the 4f moments of Sm is left out.", "The remaining notes are on the crystal's structure and ground state.", "Sm is calculated as trivalent, with its 4f electrons held in the core, so their moment and levels are left out. Its PAW file is pslibrary's, regenerated with an added f projector that was set by agreement with VASP.", "Sm's empty 4f level may really lie below the conduction band, and narrow the gap.", "The gap in r²SCAN+rVV10 is usually too narrow, unless a real 4f level lies inside it."], "values": {"sites": {"Cs": {"Vzz_1e21_V_per_m2": -13.8, "asymmetry": 0.0, "Vzz_axis": "along c", "isotope": "133Cs", "quadrupole_coupling_size_MHz": 1.14, "highest_NQR_line_MHz": 0.245}, "Sm": {"Vzz_1e21_V_per_m2": null}, "Se": {"Vzz_1e21_V_per_m2": -0.168, "asymmetry": 0.0}}}, "structure": {"cell": {"a": 4.29, "c": 25.001}, "sites": [["Cs", "3a", 0, 0, 0], ["Sm", "3b", 0, 0, 0.5], ["Se", "6c", 0, 0, 0.23]], "relaxed_in": "r²SCAN+rVV10", "starting_structure": "a calculated one, made by putting other elements into a structure from the Materials Project or the Crystallography Open Database and relaxing it with the learned potential PET-OMat"}, "ground_state": {"method": "r²SCAN+rVV10", "program": "our DFT code", "energy_above_hull_meV_per_atom": 0, "magnetic_order_without_4f_moments": "none"}, "notes_on_the_results": {"notes": ["In 10²¹ V/m², Vzz comes out as +3.02 (asymmetry 0.00) at Sm. That isn't given as a value, since the 4f electrons are frozen as a round shell, which leaves out their own gradient."]}, "run_times": {"this_property": ["Our DFT code, r²SCAN+rVV10 single point with electric field gradients (4 atoms, 338 k-points): 11 s on 4 vCPUs (Intel Xeon)."]}}